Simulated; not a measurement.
{"film": "amorphous In–Zn oxide (In:Zn = 2:1)", "atoms_in_a_cell": {"In": 48, "Zn": 24, "O": 96}, "method": "Plane-wave PAW calculations in our DFT code, on periodic amorphous cells of about 72 metal atoms, which a learned potential quenched and r²SCAN relaxed. The other methods are single points there, and the nuclei are at rest. DD-PBE0 has 1/ε∞ of exact exchange, and HISS is a double range-separated hybrid. DD-RSH-CAM has Thomas and Fermi's range here, counting the d shells, which isn't fitted to ε(q) as the published method's is. In the gaps that share is 0.246 and that range 1.28 Å⁻¹, while for ε∞ DD-PBE0's share is 1.11 over r²SCAN's ε∞ of the cell. The structures are from the one k-point (¼, ¼, ¼), and the levels and masses from a 2×2×2 mesh that includes Γ. Permittivities are by perturbation theory, with the field on a shifted 2×2×2 mesh. The middle of the smooth cutoff is at 540 eV, or 510 in the hybrids and 570 in TASK, and the ageing's trials were at 330.", "film's_making": "The film is modelled by 8 cubic, periodic and stoichiometric cells of 168 atoms, with no surface and no hydrogen of their own. A learned potential cooled each from a melt, at 30 K/ps from 1,900 to 700 K, at no pressure. Most compositions were cooled more slowly, but those like this one then tend to crystallise. r²SCAN relaxed the cells to zero pressure, though a cube keeps a shear stress of about 1 GPa, and aged them: it put a vacancy (neutral, and +2) or a proton at each O, or a hydride beside each metal atom, relaxed, undid that and relaxed again, and kept any form that was over 0.04 eV lower with no O–O or metal–metal bond. A wider search can still find lower ones. A sputtered or ALD film isn't made so, and its structure may differ.", "definitions": "The gap is from the highest filled level to the lowest empty one. The former is a localised tail state, so it isn't a Tauc gap. An edge's zero is the electrostatic potential within 0.5 Å of the O nuclei, less the free atom's, as a mean. It depends on the PAW datasets, so only changes between films in one method mean anything. Those aren't band offsets, since the zero moves with O's neighbours, as a core level does. The mass is the mean of three at the conduction band's minimum, with no carriers. The ions' part is harmonic and at fixed strain, and one soft mode can raise it greatly, so a film's is its cells' median. A metal atom is bonded to each O within 2.65 Å for In, 2.4 for Ga and 2.5 for Zn. The number of atoms that a state is spread over is the inverse of the sum of their shares' squares. Bragg strength is the mean of the three largest |⟨exp(ik·r)⟩|², and crystal-like atoms are counted by Steinhardt's q₆, each for the more ordered of the cations and the anions. A cell that passed 0.35 or 25% was dropped.", "known_errors": "In one cell of InGaZnO₄, Γ alone gave gaps within 0.05 eV (1.1%) of this mesh's in r²SCAN, TASK, HSE06, PBE0, DD-RSH-CAM and G₀W₀, and finer meshes raised r²SCAN's ε∞ by 0.4%. G₀W₀'s gap there, at Γ, was 21% wider from HSE06 than from r²SCAN. Before any ageing, eight cells of InGaZnO₄ that were three times as large had mean gaps at Γ 11 ± 4% narrower in r²SCAN and 7 ± 2% in HSE06 than eight of this size (with standard errors). So the gap isn't converged in size, probably since a larger cell holds a deeper tail state. In r²SCAN those cells were 1.3 ± 0.8% denser, and their mean bonds 0.1 to 0.2% longer. For ten cells drawn at random across the films, r²SCAN in VASP (at 600 eV, with its own PAW datasets) gave gaps at Γ 1.2 to 2.7% narrower than our DFT code's, and pressures of 0.8 to 1.1 GPa, which our DFT code's stiffnesses turn into 0.8 to 1.2% more volume. With harder datasets, at 750 eV and Γ alone, one of them had −0.6 GPa.", "lab_check": "Against measured films, r²SCAN's densities of InGaZnO₄, In₂O₃ and Ga₂O₃ were 2.3% off and the peaks of six bond lengths 0.9% (root mean squares), within our bars of 5 and 2%. Ten measured gaps, of eight compositions from In:Ga:Zn 1:0:1 to Ga₂O₃, were compared with the nearest of ours. On average HSE06's were 21% too narrow, which misses our bar of 15%, r²SCAN's 56%, TASK's 25% and those of G₀W₀ on r²SCAN 6%, while HISS's were 8% too wide, DD-PBE0's 9% and DD-RSH-CAM's 34%. A measured gap is an extrapolated onset, which leaves out the tail states that set these. HSE06's changes with composition were off by 18% of the measured changes (0.14 eV), within our bar of 50%. With no bar set, for InGaZnO₄ and Ga₂O₃ the root of DD-PBE0's ε∞ was 3 to 5% under the refractive index at 620 to 980 nm, and that ε∞ with the ions' part was 1 and 10% over the static permittivity. The masses and edges weren't checked.", "cell": 7, "structure_in_r²SCAN": {"cube's_side_Å": 13.0111, "positions_Å": ["In 1.928 9.644 0.244", "In 5.834 1.891 7.905", "In 10.990 5.622 10.495", "In 10.182 4.095 4.551", "In 9.278 2.493 1.976", "In 9.521 6.466 1.980", "In 1.011 10.175 5.354", "In 6.457 7.163 1.377", "In 1.698 0.408 5.242", "In 12.647 1.805 8.234", "In 4.550 4.721 11.706", "In 2.068 12.186 8.240", "In 11.404 11.675 7.891", "In 4.672 11.964 5.844", "In 10.864 0.666 5.162", "In 3.461 8.724 7.648", "In 7.138 4.969 9.556", "In 9.413 7.146 7.727", "In 8.519 4.562 12.563", "In 6.341 12.133 9.317", "In 2.079 3.087 0.907", "In 3.868 3.780 5.914", "In 11.723 7.164 4.634", "In 12.345 1.338 2.480", "In 0.530 10.472 10.416", "In 9.424 2.103 7.875", "In 12.130 8.131 0.147", "In 8.166 12.255 6.684", "In 12.393 10.957 2.678", "In 7.082 10.516 3.879", "In 1.686 7.299 10.311", "In 4.581 8.553 4.391", "In 9.298 9.548 1.574", "In 7.224 1.808 11.519", "In 10.983 1.921 11.500", "In 11.921 4.061 0.628", "In 12.592 5.251 7.765", "In 4.253 5.321 2.093", "In 4.293 0.486 11.375", "In 7.451 4.282 6.510", "In 2.070 12.815 0.829", "In 8.653 7.696 11.470", "In 3.969 1.872 3.426", "In 7.352 1.475 4.335", "In 0.599 3.393 5.102", "In 1.429 4.121 10.750", "In 1.860 6.772 5.727", "In 6.830 10.346 12.185", "Zn 5.988 2.993 1.130", "Zn 3.586 10.368 10.648", "Zn 8.396 9.955 9.430", "Zn 12.969 8.553 7.647", "Zn 11.066 9.151 10.364", "Zn 5.030 10.455 1.468", "Zn 11.795 11.899 12.776", "Zn 6.637 0.223 1.410", "Zn 9.318 12.562 10.150", "Zn 5.696 6.597 6.663", "Zn 3.909 5.319 8.754", "Zn 5.423 7.844 10.016", "Zn 8.211 7.403 4.642", "Zn 3.006 11.203 3.378", "Zn 1.652 6.368 0.345", "Zn 2.724 2.106 8.842", "Zn 0.442 5.297 2.762", "Zn 6.586 4.591 3.733", "Zn 1.581 8.280 2.736", "Zn 1.088 0.771 10.977", "Zn 9.619 12.282 2.483", "Zn 10.675 9.860 5.495", "Zn 6.387 9.368 6.950", "Zn 4.125 7.870 12.687", "O 5.436 8.070 8.065", "O 0.128 5.523 9.823", "O 0.143 12.022 9.102", "O 0.792 6.945 3.870", "O 0.341 9.415 1.575", "O 5.084 10.377 3.402", "O 8.044 7.925 2.615", "O 11.193 0.684 7.240", "O 3.412 3.786 10.012", "O 7.494 3.177 8.422", "O 10.660 2.264 3.627", "O 9.497 3.779 6.492", "O 4.944 6.228 0.124", "O 8.318 0.340 8.493", "O 8.868 1.066 5.779", "O 1.649 8.665 6.627", "O 6.976 8.746 10.662", "O 3.904 2.333 7.428", "O 10.855 7.412 11.601", "O 5.072 11.487 11.018", "O 12.215 4.848 4.379", "O 12.957 8.630 9.536", "O 7.883 2.761 0.419", "O 6.983 5.858 5.172", "O 12.742 6.052 0.943", "O 8.763 5.678 10.701", "O 1.040 11.701 3.903", "O 4.996 7.132 2.914", "O 12.570 3.427 6.937", "O 7.360 10.684 7.925", "O 3.664 8.427 10.903", "O 2.514 1.129 12.337", "O 9.882 8.064 5.913", "O 5.120 4.833 7.273", "O 9.016 10.596 3.361", "O 0.955 2.351 9.747", "O 12.383 10.210 6.793", "O 7.770 11.450 10.655", "O 6.386 4.872 1.863", "O 12.707 6.910 6.545", "O 5.329 5.897 10.079", "O 12.302 0.314 11.554", "O 10.687 4.043 11.834", "O 2.647 6.827 8.534", "O 2.568 9.362 4.002", "O 0.083 12.611 1.305", "O 8.192 6.519 0.235", "O 8.204 3.407 3.733", "O 3.147 11.121 1.378", "O 9.112 1.026 11.328", "O 12.107 9.340 4.246", "O 11.279 12.616 3.448", "O 10.918 2.382 9.374", "O 1.959 4.768 6.077", "O 2.846 0.324 9.807", "O 6.751 12.263 5.060", "O 12.021 10.124 11.857", "O 9.886 6.177 4.041", "O 10.035 11.507 6.168", "O 9.939 4.536 1.413", "O 2.501 2.383 4.868", "O 2.220 5.068 1.832", "O 4.622 9.950 6.252", "O 10.732 5.773 8.469", "O 6.869 8.804 5.138", "O 7.638 6.081 7.812", "O 2.457 5.739 11.676", "O 5.851 1.145 10.000", "O 5.451 12.826 7.568", "O 4.160 3.562 0.487", "O 2.723 7.930 1.137", "O 8.684 9.423 12.663", "O 8.321 0.632 2.497", "O 9.495 8.369 9.420", "O 2.003 11.100 11.794", "O 1.319 0.944 7.301", "O 6.736 11.362 1.107", "O 2.454 1.411 2.097", "O 10.289 11.016 9.493", "O 10.769 8.073 1.703", "O 5.764 1.034 12.823", "O 11.039 1.994 0.781", "O 5.615 8.971 0.366", "O 2.575 10.235 8.996", "O 10.703 11.171 1.240", "O 2.432 11.655 6.279", "O 3.930 7.199 5.838", "O 4.574 3.970 3.873", "O 6.295 2.545 5.866", "O 5.876 1.605 2.676", "O 0.954 8.087 12.102", "O 12.936 1.409 4.645", "O 3.690 12.908 4.262", "O 0.589 3.385 12.476", "O 0.224 3.263 2.198", "O 6.689 3.869 11.355"], "greatest_shear_stress_from_being_held_cubic_GPa": 0.8}, "network_in_r²SCAN": {"percent_of_atoms_by_their_number_of_bonds": {"In": {"4": 8, "5": 44, "6": 48}, "Zn": {"4": 62, "5": 38}, "O": {"3": 21, "4": 79}}, "bonds'_quartiles_Å": {"In–O": [2.106, 2.156, 2.226], "Zn–O": [1.958, 2.005, 2.056]}, "percent_of_linked_polyhedra_that_share": {"a corner": 74, "an edge": 25, "a face": 1}, "radius_of_a_cell's_widest_void_to_the_nuclei_Å": 2.4, "Bragg_strength": 0.27, "percent_of_crystal-like_atoms": 2, "mean_Bader_charges_e": {"In": 1.92, "Zn": 1.3, "O": -1.28}}, "edge_states_in_HSE06": {"highest_filled": {"atoms_that_it_is_spread_over": 11, "percent_on": {"In": 3, "Zn": 13, "O": 84}}, "lowest_empty": {"atoms_that_it_is_spread_over": 155, "percent_on": {"In": 37, "Zn": 13, "O": 51}}}, "warnings_on_these_values": ["permittivities: soft_polar_mode"], "values": {"gap, in eV": {"r²SCAN": 0.91, "TASK": 1.76, "HSE06": 1.94, "HISS": 2.83, "DD-PBE0": 2.59, "DD-RSH-CAM": 3.36, "G₀W₀ on r²SCAN": 2.21}, "valence edge against a reference at the O atoms, in eV": {"r²SCAN": -10.26, "TASK": -10.75, "HSE06": -11.05, "HISS": -12.07, "DD-PBE0": -11.43, "DD-RSH-CAM": -12.24}, "conduction edge against a reference at the O atoms, in eV": {"r²SCAN": -9.35, "TASK": -8.99, "HSE06": -9.11, "HISS": -9.24, "DD-PBE0": -8.84, "DD-RSH-CAM": -8.88}, "electron's effective mass, in m₀": {"r²SCAN": 0.19, "TASK": 0.244, "HSE06": 0.22}, "optical permittivity ε∞": {"r²SCAN": 4.55, "DD-PBE0": 4.08}, "ions' part of the static permittivity": {"r²SCAN": 9.6}, "density, in g/cm³": {"r²SCAN": 6.5}, "mean In–O bond, in Å": {"r²SCAN": 2.176}, "mean Zn–O bond, in Å": {"r²SCAN": 2.026}, "mean number of bonds of In": {"r²SCAN": 5.4}, "mean number of bonds of Zn": {"r²SCAN": 4.38}, "mean number of bonds of O": {"r²SCAN": 3.79}}, "ageing_in_r²SCAN": {"trials": 360, "of_which_lowered_the_cell": 0, "lower_forms_taken": 0, "each_cell's_fall_in_energy_eV": [0.0], "like_trials_afterwards_at_random_sites": 24, "falls_of_over_0.04_eV_in_those": []}, "note_on_the_runs": "A run of the ageing, or of its test, holds dozens to hundreds of relaxations, of which only the longest gives the steps and atoms below. A figure in a warning there is one run's.", "run_times": ["anneals by molecular dynamics, and relaxations with a learned potential, and not DFT, 3 runs (168 atoms): 133 to 967 s each on one shared H100.", "r²SCAN relaxation of the atoms and the volume, in our DFT code (168 atoms): 9 s on one H200.", "r²SCAN relaxations that age the cell, in our DFT code (167 atoms): 1,157 s on one H200.", "permittivities by perturbation theory, in r²SCAN and then DD-PBE0, in our DFT code (168 atoms): 169 s on one H200.", "single points in r²SCAN, TASK, HSE06, HISS, DD-PBE0, DD-RSH-CAM, with the search for lower states, in our DFT code (168 atoms): 193 s on one H200.", "G₀W₀ on r²SCAN, in our DFT code (168 atoms): 38 s on one H200.", "effective masses by perturbation theory, in r²SCAN, TASK and HSE06, in our DFT code (168 atoms): 21 s on one H200.", "r²SCAN relaxations that test the cell's ageing, in our DFT code (167 atoms): 97 s on one H200."]}